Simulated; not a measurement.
{"formula": "Cs2N2S", "space_group": "C2/c", "property": "effective masses", "method": {"name": "r²SCAN+rVV10 without spin–orbit coupling or phonons, as the bare bands' conductivity masses, averaged over each edge's carriers at 300 K", "program": "The DFT code and BoltzTraP2 26.3.1", "known_error": "In our tests against HSE06 with spin–orbit coupling, r²SCAN's mean masses were 8% off for the electrons of 12 semiconductors and 13% off for the holes of nine, which were mostly too light."}, "notes": ["A carrier's mass is the harmonic mean over directions.", "The distance to the next band is the least at one k-point, among the states within 0.1 eV of the edge.", "Coordinates of k are in the reciprocal axes of the conventional cell.", "The remaining notes are on the crystal's structure and ground state.", "The gap in r²SCAN+rVV10 is typically 20 to 30% too narrow, by our tests."], "values": {"electron_mass_mₑ": 1.4, "electron_masses_by_direction_mₑ": {"along b": 1.2, "at 8° from [101]": 1.3, "at 8° from [10−1]": 2.1}, "electron_density_of_states_mass_mₑ": 2.4, "effective_density_of_conduction_states_at_300_K_per_cm3": 9.5e+19, "conduction_bottom_at": "Γ", "distance_to_the_next_conduction_band_eV": 0.0, "hole_mass_mₑ": 2.6, "hole_masses_by_direction_mₑ": {"at 2° from [101]": 2.3, "at 2° from [10−1]": 2.7, "along b": 2.9}, "hole_density_of_states_mass_mₑ": 6.7, "effective_density_of_valence_states_at_300_K_per_cm3": 4.3e+20, "valence_top_at": "zone-boundary point k = (0.5, 0.5, −0.5)", "distance_to_the_next_valence_band_eV": 0.0}, "structure": {"cell": {"a": 10.032, "b": 5.949, "c": 10.022, "beta": 110.36}, "sites": [["Cs", "8f", 0.1232, 0.2321, 0.1275], ["N", "8f", 0.2319, 0.327, 0.5193], ["S", "4e", 0, 0.7312, 0.25]], "relaxed_in": "r²SCAN+rVV10", "starting_structure": "a calculated one from the Alexandria database"}, "ground_state": {"method": "r²SCAN+rVV10", "program": "dft", "energy_above_hull_meV_per_atom": 0, "magnetic_order": "none"}, "run_times": {"this_property": ["r²SCAN+rVV10 single point with band energies, 5 runs (10 atoms, 32 k-points): from 6 s (bands at 57 k-points) to 19 s (bands at 320 k-points) on 16 vCPUs (Intel Xeon), summing to 62 s.", "r²SCAN+rVV10 single point with band energies (10 atoms, 32 k-points, bands at 11 k-points): 11 s on 4 vCPUs (Intel Xeon).", "BoltzTraP2, band interpolation and Boltzmann transport (10 atoms, 10 bands, 590 irreducible k-points): 23 s on 4 vCPUs (AMD EPYC).", "Together these used 19 vCPU-minutes."]}}